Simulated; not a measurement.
{"formula": "BiAlTeCl4", "space_group": "I-4", "property": "Bader charges", "method": {"name": "r²SCAN+rVV10, with Bader's analysis of the density", "program": "our DFT code", "known_error": "In our tests on over 100 crystals, our DFT code's and VASP's mean charges of an element differed by 0.01 e in the median, and by about 0.3 e at most, in perchlorates, where our DFT code's match a calculation with all the electrons."}, "notes": ["A Bader charge is not an oxidation state: in a salt it's usually smaller, and in an alloy it also counts how the atoms share the space.", "Our own script averages the atoms' charges, and gives any maximum of the density on a bond between two like atoms of a non-metal or metalloid to those atoms.", "The values leave out spin–orbit coupling.", "The remaining notes are on the crystal's structure and ground state.", "Without spin–orbit coupling, the gap in r²SCAN+rVV10 of a compound of Pb, Bi or Po can be far wider than the real one, as it is in PbTe and Bi₂Te₃.", "With spin–orbit coupling a gap in r²SCAN+rVV10 is usually too narrow, so it needn't be nearer the real one than the gap without."], "values": {"mean_charges_e": {"Bi": 1.06, "Al": 2.46, "Te": -0.28, "Cl": -0.81}, "mean_basin_volumes_Å3": {"Bi": 26.2, "Al": 4.5, "Te": 40.3, "Cl": 33.5}}, "structure": {"cell": {"a": 12.208, "c": 11.465}, "sites": [["Bi", "8g", 0.0581, 0.1652, 0.1242], ["Al", "8g", 0.0728, 0.2997, 0.4576], ["Te", "8g", 0.0556, 0.1585, 0.8612], ["Cl", "8g", 0.0487, 0.1366, 0.3877], ["Cl", "8g", 0.0781, 0.6326, 0.5142], ["Cl", "8g", 0.112, 0.6477, 0.1848], ["Cl", "8g", 0.1845, 0.2947, 0.6028]], "relaxed_in": "r²SCAN+rVV10", "starting_structure": "a measured one from the Crystallography Open Database"}, "ground_state": {"method": "r²SCAN+rVV10", "program": "our DFT code", "energy_above_hull_meV_per_atom": 10, "magnetic_order": "none"}, "notes_on_the_results": {"notes": ["The basins leave out 4% of the cell, where the density is under 0.001 electrons per bohr³."]}, "run_times": {"this_property": ["Our DFT code, r²SCAN+rVV10 single point with Bader charges (28 atoms, 45 k-points): 27 s on 16 vCPUs (AMD EPYC)."]}}